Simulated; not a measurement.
{"formula": "Bi3HfNbO9", "space_group": "P2_1", "property": "spin–orbit splittings at the band edges", "method": {"name": "r²SCAN with spin–orbit coupling", "program": "dft", "known_error": "In our tests on 11 semiconductors with no atom heavier than tellurium, r²SCAN's split-off energies were typically 5% under the measured ones (in Carrier and Wei, arXiv:cond-mat/0403409), while its gaps are usually too narrow, and its spin splittings have had only one test against measurement (Sakano et al., arXiv:1205.3005)."}, "notes": ["The bands, and so the gap, were made self-consistent with spin–orbit coupling, with no atom moved.", "The ground state's gap with the coupling is from another run, whose band edges were sought in another way.", "Coordinates of k are in the reciprocal axes of the conventional cell.", "The remaining notes are on the crystal's structure and ground state.", "With spin–orbit coupling a gap in r²SCAN is usually too narrow, so it needn't be nearer the real one than the gap without."], "caution": "The crystal's structure or ground state is in some doubt; see the notes after the results.", "values": {"r²SCAN_gap_without_the_coupling_eV": 3.37, "r²SCAN_gap_with_the_coupling_eV": 2.91, "valence_top_at": "near k = (0.25, 0, −0.25)", "conduction_bottom_at": "near k = (0.04, 0, −0.29)", "valence_spin_splitting_meV": 3, "conduction_spin_splitting_meV": 180, "conduction_spin_splitting_coefficient_α_eV_Å": 0.92}, "structure": {"cell": {"a": 5.488, "b": 5.557, "c": 13.278, "beta": 101.61}, "sites": [["Bi", "2a", 0.0135, 0, 0.0951], ["Bi", "2a", 0.2584, 0.0148, 0.4967], ["Bi", "2a", 0.4268, 0.9664, 0.8997], ["Hf", "2a", 0.3324, 0.5739, 0.6716], ["Nb", "2a", 0.1615, 0.5738, 0.3249], ["O", "2a", 0.0204, 0.81, 0.6258], ["O", "2a", 0.026, 0.5704, 0.1879], ["O", "2a", 0.0901, 0.2983, 0.6263], ["O", "2a", 0.2282, 0.7738, 0.9984], ["O", "2a", 0.2607, 0.2703, 1.0006], ["O", "2a", 0.3367, 0.6005, 0.8203], ["O", "2a", 0.3361, 0.616, 0.503], ["O", "2a", 0.3509, 0.8874, 0.3324], ["O", "2a", 0.4673, 0.3996, 0.3312]], "relaxed_in": "r²SCAN", "starting_structure": "a guess, made by putting other elements into another crystal's structure, and relaxing or resizing it with learned potentials"}, "ground_state": {"method": "r²SCAN", "program": "dft", "energy_above_hull_meV_per_atom": 2, "magnetic_order": "none"}, "notes_on_the_results": {"notes": ["Without the coupling, the conduction edge at the zone-boundary point k = (0, 0, 0.5) has three levels within 298 meV. With it, the second pair of levels there lies 192 meV higher than the first, and the third 416 meV higher. The closest fit to one threefold level has a split-off energy of 231 meV. That doesn't count as a value, since without the coupling another level lies only 17 meV beyond them, and may be among those pairs.", "Without the coupling, the valence edge isn't a threefold level that lies clear of the other bands, so it gets no split-off energy.", "Spins at the valence edge: the band's two branches lie 3.2 meV apart. The edge is a valley away from the k-points at which time reversal makes them meet, so it has no linear coefficient.", "Spins at the conduction edge: the band's two branches lie 176 meV apart. The edge lies 0.120 Å⁻¹ from the zone-boundary point k = (0, 0, 0.5), where time reversal makes them meet, and 50 meV lower than the band there. Near that point they part by 2αk, with a linear coefficient α of 0.92 eV Å roughly along [3 0 2], 0.57 roughly along [3 0 −1], and next to nothing at right angles to both. The spins turn the opposite way to k as k goes round the point, in Dresselhaus's pattern. Their component along any one axis makes up at most 89% of their squared length, with each direction of k weighted by its splitting squared. But the spin–orbit field that splits the branches keeps less to one axis than the spins do, since they follow it more fully along some axes than along others. The field's share, which is the largest α² over the sum of α² along α's three principal axes, is 72%, and counts as the overall share. Rashba's pattern makes up 15% of the spins' squared length, with the same weights.", "The remaining notes are on the crystal's structure and ground state.", "The ground state's band edges weren't searched for again with spin–orbit coupling, so its gap with that may be too wide.", "Without spin–orbit coupling, a wide gap in r²SCAN of an oxide of Bi is typically within about 10% of the measured edge of absorption."]}, "run_times": {"this_property": ["r²SCAN+SOC single point with band energies (28 atoms, 30 k-points, with a search for the band edges over many further k-points): 2.3 min on 16 vCPUs (AMD EPYC)."]}}